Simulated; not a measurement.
{"formula": "K5NaCl6", "space_group": "C2/m", "property": "effective masses", "method": {"name": "r²SCAN+rVV10 without spin–orbit coupling or phonons, as the bare bands' conductivity masses, averaged over each edge's carriers at 300 K", "program": "The DFT code and BoltzTraP2 26.3.1", "known_error": "We have no test on bands as narrow as its holes', whose masses depend strongly on the functional, and whose real carriers often hop as small polarons, while in our tests the electrons' masses of 12 semiconductors were 8% off HSE06's."}, "notes": ["A carrier's mass is the harmonic mean over directions.", "The distance to the next band is the least at one k-point, among the states within 0.1 eV of the edge.", "The remaining notes are on the crystal's structure and ground state.", "The gap of a halide in r²SCAN+rVV10 is typically 25 to 35% too narrow, by our tests."], "structure": {"cell": {"a": 7.516, "b": 13.01, "c": 7.505, "beta": 109.55}, "sites": [["K", "2a", 0, 0, 0], ["K", "4g", 0, 0.3302, 0], ["K", "4h", 0, 0.166, 0.5], ["Na", "2d", 0, 0.5, 0.5], ["Cl", "4i", 0.2644, 0, 0.7402], ["Cl", "8j", 0.2383, 0.3415, 0.7399]], "relaxed_in": "r²SCAN+rVV10", "starting_structure": "a calculated one from the Alexandria database"}, "values": {"electron_mass_mₑ": 0.45, "electron_density_of_states_mass_mₑ": 0.44, "effective_density_of_conduction_states_at_300_K_per_cm3": 7.4e+18, "conduction_bottom_at": "Γ", "distance_to_the_next_conduction_band_eV": 1.94, "hole_mass_mₑ": 3.8, "hole_masses_by_direction_mₑ": {"at 2° from [101]": 3.7, "along b": 3.9, "at 2° from [10−1]": 4.0}, "hole_density_of_states_mass_mₑ": 5.9, "effective_density_of_valence_states_at_300_K_per_cm3": 3.6e+20, "valence_top_at": "Γ", "distance_to_the_next_valence_band_eV": 0.0}, "ground_state": {"method": "r²SCAN+rVV10", "program": "dft", "energy_above_hull_meV_per_atom": 14, "magnetic_order": "none"}, "run_times": {"this_property": ["r²SCAN+rVV10 single point with band energies, 5 runs (12 atoms, 3×3×3 k-mesh): from 5 s (bands at 55 k-points) to 24 s (bands at 278 k-points) on 16 vCPUs, summing to 61 s.", "BoltzTraP2, band interpolation and Boltzmann transport (12 atoms, 13 bands, 470 irreducible k-points): 7 s on 4 vCPUs (AMD EPYC).", "Together these used 17 vCPU-minutes."]}}